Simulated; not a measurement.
{"formula": "Mn3PtO8", "space_group": "R-3m", "property": "band gap", "method": {"name": "HSE06, without phonons or spin–orbit coupling, but for the values that name the coupling", "program": "dft", "known_error": "In our tests on 44 magnetic insulators of 3d metals, HSE06 missed the measured gap, mostly an edge of absorption, by 0.7 eV on average, and was usually too wide."}, "notes": ["Excitations within a partly filled d shell can absorb light far below this gap.", "That is with the moments along c, and is only an estimate, since a magnet's band edges may be other states in the two methods.", "Coordinates of k are in the reciprocal axes of the conventional cell.", "The remaining notes are on the crystal's structure and ground state.", "r²SCAN+U+rVV10 can choose the wrong magnetic order, or give one to a crystal that really has none."], "caution": "The crystal's structure or ground state is in some doubt; see the notes after the results.", "structure": {"cell": {"a": 5.857, "c": 13.121}, "sites": [["Mn", "9d", 0.5, 0, 0.5], ["Pt", "3b", 0, 0, 0.5], ["O", "6c", 0, 0, 0.2385], ["O", "18h", 0.1597, 0.8403, 0.0939]], "relaxed_in": "r²SCAN+U+rVV10 (U = 1.7 eV on Mn)", "starting_structure": "a calculated one from the Alexandria database"}, "values": {"band_gap_eV": 2.61, "gap_type": "direct", "valence_top_at": "zone-boundary point k = (0, 0.5, 1)", "conduction_bottom_at": "zone-boundary point k = (0, 0.5, 1)", "least_direct_gap_eV": 2.61, "band_gap_with_spin_orbit_eV": 2.5, "sizes_of_the_largest_moments_within_atomic_spheres_μB": {"Mn": 2.74}}, "ground_state": {"method": "r²SCAN+U+rVV10", "program": "dft", "energy_above_hull_meV_per_atom": 98, "band_gap_eV": 1.42, "band_gap_with_spin_orbit_eV": 1.31, "magnetic_order": "ferromagnetic", "kind_of_order_is_decided_in_this_method": false}, "notes_on_the_results": {"notes": ["Both edges belong to the majority spin.", "The gap with spin–orbit coupling is HSE06's, less the 0.11 eV that the coupling takes from the gap in r²SCAN+U+rVV10 on this structure.", "The remaining notes are on the crystal's structure and ground state.", "The magnetic order is undecided, since the lowest states are too close to rank with confidence.", "The gap depends on the order: in r²SCAN+U+rVV10 and on the same k-points, another state, with opposed spins and no net moment, has a gap that is 0.33 eV wider."]}, "run_times": {"this_property": ["HSE06 single point with band energies (12 atoms, 4×4×4 k-mesh, bands at 1 k-point, spin-polarised): 49 s on 16 vCPUs (AMD EPYC)."]}}